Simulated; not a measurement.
{"material": "CoSi₂ on AlP(001)", "family": "semiconductors under one contact", "design": {"semiconductor": "AlP", "face": "(001)", "contact": "CoSi2"}, "name": "CoSi₂ on AlP(001)", "semiconductor": "AlP", "semiconductor_face": "(001)", "contact": "CoSi2", "contact_structure": "fluorite type", "contact_space_group": "Fm-3m", "spin": "none, so any magnetic order is left out", "terminating_element": null, "segregated_element": null, "method": "Periodic cells of alternating semiconductor and contact, each with two interfaces and its own orientation of the contact, which takes the strain. The learned potential PET-MAD chose each cell's endings and arrangement. Our DFT code then relaxed all but the semiconductor's middle in r²SCAN (PAW, 480 eV). A barrier joins r²SCAN's Fermi level to the bulk's HSE06 band edges through the electrostatic potential in that middle, with spin–orbit coupling in the valence edge. It and the interface energy are means of the cell's two interfaces. The interface energy is against the bulk semiconductor and the strained contact, whose strain energy is the learned potential's, at the chemical potentials given, which are in the middle of any range that is left free, and against the pure element for any added atoms. That with no reservoir has each cell at the potentials that favour it least, of those that the two crystals allow. A relaxation has settled once its forces are under 0.12 eV/Å and the next step promises under 0.03 eV, or once they are under 0.35 eV/Å and two steps have gained under 0.03 eV.", "check_against_measurements": {"summary": "The calculated electron barriers were compared with 84 published values, for cleanly laid metals and a few silicides on 16 semiconductors, and their difference between two semiconductors under one contact was 0.42 eV off (root mean square), or 0.38 eV without two partly finished cases. Diamond, SiC, GaN and ZnO were then set aside, as their barriers had been 0.6 to 1.2 eV off in separate checks of changing the contact, and on the other eleven it was 0.30 eV off, against 0.58 eV for predicting none, with barriers that were 0.16 eV too low on average, and nearly 0.4 eV on ZnS, ZnTe and CdTe. The difference between two contacts on one III–V crystal was worse than predicting none, and so was that between two nitrides or other such compounds on Si or Ge. On Ge, counting a later comparison, six of the seven contacts that were calculated under 0.35 eV measure 0.49 to 0.60. The ordered alloys, InAs, GaSb, AlSb, AlP, BP, BAs, BeTe, CdSe, the polar faces of CdS, compound contacts on any of these but Si and Ge, hole barriers, interface energies and the effect of changing the face are unchecked.", "properties": {"electron barrier": {"bar": "missed, with an error in a change of 0.42 eV, against a bar of 0.40 and 1.50 for predicting no change, once two partly finished cases are counted", "least_change_taken_as_resolved": "0.45 eV"}}, "failed": {"a barrier's change between two contacts on one III–V crystal": "an error in a change of 0.22 eV, against a bar of 0.40 and 0.17 for predicting no change", "a barrier's change between two nitrides or other such compounds on Si or Ge": "an error in a change of 0.36 eV, against a bar of 0.40 and 0.26 for predicting no change"}}, "notes": ["with one cell, the barrier is that of the arrangement found, and another search could give a different one", "every interface is clean and at 0 K; the search lets the outer 3 to 4 Å of each crystal mix, which for a reactive metal can take up most or all of the contact, as that may be only 11 Å thick", "the search is short and can miss the lowest arrangement, and the barriers have no image lowering or band bending", "the k-mesh is shifted to leave out the zone's centre, so states at a band's very edge aren't sampled; a negative barrier means that the Fermi level lies in the band, and its size is rough", "VASP supplied the band edges' small steps from the k-mesh to the true extrema, and the spin–orbit shift"], "caution": "Some of these results are doubtful; see the notes after them.", "electron_barrier_eV": 0.93, "hole_barrier_eV": 1.33, "hse06_band_gap_eV": 2.26, "interface_energy_J_per_m2": 1.32, "interface_energy_with_no_reservoir_J_per_m2": 2.29, "values_are": "means over the cells", "cells_without_a_result": 0, "barrier_standard_error_eV": 0.14, "barrier_standard_error_is": "from the 0.14 eV by which such a contact's cells usually scatter", "chemical_potentials_against_the_elements_eV": {"Al": -0.75, "P": -0.75, "Co": -0.62, "Si": -0.31}, "cells": [{"contact_face": "(100)", "contact_strains_percent": [2.9, 2.9], "area_angstrom2": 59.9, "formula": "Al32Co27P36Si40", "electron_barrier_eV": 0.93, "hole_barrier_eV": 1.33, "interface_energy_J_per_m2": 1.32, "k_mesh": [4, 4, 1], "largest_force_eV_per_angstrom": 0.06, "relaxation_settled": true, "thickest_mixed_layer_angstrom": 0.0, "contact_atoms": 67, "contact_atoms_over_3.6_angstrom_from_the_semiconductors": 40, "structure_from_the_learned_potential": {"lattice_angstrom": [[7.738, 0.0, 0.0], [0.0, 7.738, 0.0], [3.882, -3.879, 37.134]], "species": ["Co", "Co", "Co", "Co", "Si", "Si", "Si", "Si", "Si", "Si", "Si", "Si", "Co", "Co", "Co", "Co", "Co", "Co", "P", "P", "P", "P", "Al", "Al", "Al", "Al", "P", "P", "P", "P", "Al", "Al", "Al", "Al", "P", "P", "P", "P", "Al", "Al", "Al", "Al", "P", "P", "P", "P", "Al", "Al", "Al", "Al", "P", "P", "P", "P", "Al", "Al", "Al", "Al", "P", "P", "P", "P", "Al", "Al", "Al", "Al", "P", "P", "P", "P", "Al", "Al", "Al", "Al", "P", "P", "P", "P", "Al", "Al", "Al", "Al", "P", "P", "P", "P", "Co", "Co", "Co", "Co", "Co", "Si", "Si", "Si", "Si", "Si", "Si", "Si", "Si", "Co", "Co", "Co", "Co", "Si", "Si", "Si", "Si", "Si", "Si", "Si", "Si", "Co", "Co", "Co", "Co", "Si", "Si", "Si", "Si", "Si", "Si", "Si", "Si", "Co", "Co", "Co", "Co", "Si", "Si", "Si", "Si", "Si", "Si", "Si", "Si"], "cartesian_positions_angstrom": [[1.93, 5.807, -14.021], [5.799, 5.807, -14.021], [1.928, 1.939, -14.004], [5.797, 1.939, -14.004], [3.865, 5.805, -12.859], [-0.004, 5.805, -12.859], [-0.004, 1.936, -12.728], [3.865, 1.936, -12.727], [5.802, 3.802, -12.683], [1.933, 3.802, -12.683], [1.936, 0.074, -12.683], [5.805, 0.074, -12.683], [3.865, 3.936, -11.463], [-0.004, 3.936, -11.464], [3.87, 7.673, -11.465], [0.0, 7.673, -11.465], [1.931, 5.807, -11.416], [5.801, 5.807, -11.416], [3.872, 1.938, -10.314], [0.003, 1.938, -10.314], [3.866, 5.807, -10.239], [-0.003, 5.807, -10.239], [1.938, 1.934, -8.973], [5.807, 1.934, -8.973], [5.801, 5.806, -8.812], [1.932, 5.806, -8.812], [1.935, 3.839, -7.53], [5.804, 3.839, -7.53], [5.803, 0.033, -7.529], [1.934, 0.033, -7.529], [3.87, 3.865, -6.16], [3.869, 0.005, -6.159], [0.001, 3.865, -6.16], [-0.0, 0.005, -6.159], [3.869, 5.804, -4.788], [3.869, 1.935, -4.788], [0.0, 5.804, -4.788], [0.0, 1.935, -4.788], [5.804, 1.935, -3.42], [5.804, 5.804, -3.42], [1.935, 1.935, -3.42], [1.935, 5.804, -3.42], [5.804, 3.869, -2.052], [5.804, 0.0, -2.052], [1.935, 3.869, -2.052], [1.935, 0.0, -2.052], [0.0, 0.0, -0.684], [0.0, 3.869, -0.684], [3.869, 0.0, -0.684], [3.869, 3.869, -0.684], [0.0, 1.935, 0.684], [0.0, 5.804, 0.684], [3.869, 1.935, 0.684], [3.869, 5.804, 0.684], [1.935, 5.804, 2.052], [1.935, 1.935, 2.052], [5.804, 5.804, 2.052], [5.804, 1.935, 2.052], [1.935, 0.0, 3.42], [1.935, 3.869, 3.42], [5.804, 0.0, 3.42], [5.804, 3.869, 3.42], [3.869, 3.869, 4.788], [3.869, 0.0, 4.788], [7.738, 3.869, 4.788], [7.738, 0.0, 4.788], [3.869, 5.802, 6.154], [3.869, 1.935, 6.154], [7.738, 5.802, 6.16], [7.738, 1.936, 6.16], [1.939, 1.939, 7.532], [5.799, 1.94, 7.532], [1.939, 5.797, 7.531], [5.8, 5.796, 7.531], [5.78, -0.001, 8.89], [1.956, 7.737, 8.891], [1.956, 3.868, 8.908], [5.785, 3.868, 8.909], [7.737, 0.0, 10.203], [0.003, 3.87, 10.233], [3.869, 0.0, 10.314], [3.871, 3.87, 10.338], [0.001, 1.895, 11.647], [7.737, 5.841, 11.648], [3.87, 1.921, 11.682], [3.866, 5.818, 11.683], [0.0, 3.866, 12.8], [1.896, 1.963, 12.827], [5.84, 5.77, 12.827], [5.844, 1.963, 12.828], [1.893, 5.769, 12.829], [1.939, -0.003, 14.047], [5.806, -0.003, 14.047], [1.999, 3.867, 14.082], [5.745, 3.869, 14.085], [3.87, 1.926, 14.094], [3.868, 5.813, 14.094], [7.736, 5.891, 14.156], [0.002, 1.849, 14.156], [0.003, 3.868, 15.351], [3.872, -0.002, 15.357], [3.872, 3.867, 15.381], [0.003, -0.0, 15.426], [1.957, -0.002, 16.661], [1.925, 3.868, 16.664], [5.791, -0.002, 16.661], [5.824, 3.868, 16.665], [0.007, 1.96, 16.691], [0.008, 5.777, 16.694], [3.876, 1.924, 16.678], [3.876, 5.813, 16.68], [5.808, 5.796, 17.956], [5.808, 1.937, 17.956], [1.941, 5.796, 17.956], [1.941, 1.937, 17.956], [0.008, 5.8, 19.248], [0.008, 1.932, 19.241], [3.878, 5.799, 19.246], [3.877, 1.933, 19.238], [5.812, -0.004, 19.243], [5.811, 3.868, 19.25], [1.944, -0.004, 19.243], [1.944, 3.868, 19.25], [3.875, 3.865, 20.542], [3.876, -0.006, 20.538], [0.006, 3.865, 20.542], [0.006, -0.006, 20.538], [5.812, 3.862, 21.833], [5.812, -0.003, 21.829], [1.943, 3.862, 21.833], [1.944, -0.003, 21.829], [3.878, 5.8, 21.814], [3.88, 1.929, 21.786], [0.009, 5.8, 21.814], [0.01, 1.929, 21.786]]}, "structure_relaxed_in_r2scan": {"lattice_angstrom": [[7.738, 0.0, 0.0], [0.0, 7.738, 0.0], [3.88, -3.872, 37.172]], "species": ["Co", "Co", "Co", "Co", "Si", "Si", "Si", "Si", "Si", "Si", "Si", "Si", "Co", "Co", "Co", "Co", "Co", "Co", "P", "P", "P", "P", "Al", "Al", "Al", "Al", "P", "P", "P", "P", "Al", "Al", "Al", "Al", "P", "P", "P", "P", "Al", "Al", "Al", "Al", "P", "P", "P", "P", "Al", "Al", "Al", "Al", "P", "P", "P", "P", "Al", "Al", "Al", "Al", "P", "P", "P", "P", "Al", "Al", "Al", "Al", "P", "P", "P", "P", "Al", "Al", "Al", "Al", "P", "P", "P", "P", "Al", "Al", "Al", "Al", "P", "P", "P", "P", "Co", "Co", "Co", "Co", "Co", "Si", "Si", "Si", "Si", "Si", "Si", "Si", "Si", "Co", "Co", "Co", "Co", "Si", "Si", "Si", "Si", "Si", "Si", "Si", "Si", "Co", "Co", "Co", "Co", "Si", "Si", "Si", "Si", "Si", "Si", "Si", "Si", "Co", "Co", "Co", "Co", "Si", "Si", "Si", "Si", "Si", "Si", "Si", "Si"], "cartesian_positions_angstrom": [[1.93, 5.803, -14.007], [5.801, 5.803, -14.007], [1.931, 1.936, -13.981], [5.8, 1.936, -13.981], [3.866, 5.804, -12.849], [-0.004, 5.811, -12.847], [-0.004, 1.934, -12.722], [3.865, 1.937, -12.723], [5.798, 3.813, -12.686], [1.932, 3.813, -12.686], [1.93, 0.057, -12.687], [5.802, 0.057, -12.688], [3.866, 3.938, -11.449], [-0.004, 3.938, -11.453], [3.867, 7.672, -11.454], [-0.002, 7.672, -11.449], [1.931, 5.804, -11.413], [5.8, 5.804, -11.413], [3.867, 1.935, -10.337], [-0.002, 1.938, -10.337], [3.866, 5.807, -10.236], [-0.004, 5.804, -10.236], [1.933, 1.935, -8.998], [5.802, 1.935, -8.998], [5.8, 5.803, -8.817], [1.931, 5.803, -8.817], [1.933, 3.83, -7.54], [5.802, 3.83, -7.54], [5.802, 0.039, -7.541], [1.933, 0.039, -7.541], [3.868, 3.864, -6.164], [3.868, 0.005, -6.164], [-0.001, 3.864, -6.164], [-0.001, 0.005, -6.164], [3.869, 5.804, -4.788], [3.869, 1.935, -4.788], [0.0, 5.804, -4.788], [0.0, 1.935, -4.788], [5.804, 1.935, -3.42], [5.804, 5.804, -3.42], [1.935, 1.935, -3.42], [1.935, 5.804, -3.42], [5.804, 3.869, -2.052], [5.804, 0.0, -2.052], [1.935, 3.869, -2.052], [1.935, 0.0, -2.052], [0.0, 0.0, -0.684], [0.0, 3.869, -0.684], [3.869, 0.0, -0.684], [3.869, 3.869, -0.684], [0.0, 1.935, 0.684], [0.0, 5.804, 0.684], [3.869, 1.935, 0.684], [3.869, 5.804, 0.684], [1.935, 5.804, 2.052], [1.935, 1.935, 2.052], [5.804, 5.804, 2.052], [5.804, 1.935, 2.052], [1.935, 0.0, 3.42], [1.935, 3.869, 3.42], [5.804, 0.0, 3.42], [5.804, 3.869, 3.42], [3.869, 3.869, 4.788], [3.869, 0.0, 4.788], [7.738, 3.869, 4.788], [7.738, 0.0, 4.788], [3.869, 5.802, 6.155], [3.869, 1.936, 6.156], [7.738, 5.803, 6.169], [7.738, 1.935, 6.169], [1.943, 1.939, 7.537], [5.796, 1.939, 7.537], [1.943, 5.799, 7.537], [5.796, 5.799, 7.537], [5.775, -0.0, 8.907], [1.962, 7.738, 8.907], [1.961, 3.87, 8.921], [5.778, 3.87, 8.921], [7.738, -0.001, 10.211], [0.0, 3.868, 10.239], [3.869, -0.001, 10.34], [3.869, 3.869, 10.354], [0.002, 1.891, 11.629], [7.739, 5.848, 11.632], [3.871, 1.928, 11.694], [3.87, 5.809, 11.695], [0.002, 3.868, 12.785], [1.893, 1.969, 12.783], [5.849, 5.766, 12.785], [5.85, 1.969, 12.783], [1.892, 5.767, 12.785], [1.927, -0.001, 14.025], [5.816, -0.001, 14.025], [1.985, 3.868, 14.059], [5.758, 3.867, 14.059], [3.871, 1.912, 14.075], [3.87, 5.821, 14.077], [7.74, 5.877, 14.132], [0.002, 1.86, 14.129], [0.002, 3.868, 15.339], [3.871, -0.001, 15.32], [3.872, 3.865, 15.333], [0.002, 0.0, 15.396], [1.954, -0.001, 16.635], [1.925, 3.866, 16.644], [5.789, -0.002, 16.634], [5.818, 3.866, 16.644], [0.004, 1.955, 16.674], [0.004, 5.783, 16.678], [3.873, 1.923, 16.652], [3.874, 5.809, 16.654], [5.803, 5.796, 17.943], [5.802, 1.939, 17.95], [1.944, 5.796, 17.943], [1.945, 1.939, 17.95], [0.004, 5.796, 19.265], [0.004, 1.939, 19.256], [3.873, 5.803, 19.259], [3.873, 1.929, 19.25], [5.808, -0.004, 19.256], [5.812, 3.87, 19.267], [1.942, -0.004, 19.256], [1.939, 3.87, 19.267], [3.876, 3.87, 20.568], [3.876, -0.007, 20.569], [0.006, 3.872, 20.57], [0.006, -0.006, 20.557], [5.81, 3.867, 21.875], [5.814, -0.002, 21.873], [1.94, 3.867, 21.875], [1.936, -0.002, 21.873], [3.876, 5.801, 21.861], [3.876, 1.934, 21.828], [0.006, 5.806, 21.861], [0.007, 1.93, 21.827]]}}], "notes_on_the_results": {"notes": ["in cell 1 the two interfaces together are rich in the semiconductor's anions, as the search could choose among a face's endings and add atoms; a real contact with fewer to draw on could have another barrier", "the search could add or remove atoms at the chemical potentials given, as if from a reservoir, and the interface energy includes what that gained; had the two crystals been their only source, with pure elements left over, the same cells would give 2.29 J/m², or less if those elements reacted in turn"]}, "run_times": ["structure search with the learned potential PET-MAD, 3 runs (131 to 168 atoms): 595 to 1,305 s each on 16 vCPUs (AMD EPYC).", "r²SCAN relaxation in our DFT code (135 atoms): 66 s on 16 vCPUs (AMD EPYC).", "r²SCAN single point in our DFT code (135 atoms): 946 s on 16 vCPUs (Intel Xeon)."]}